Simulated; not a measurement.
{"formula": "Cs2LaPu3O12", "space_group": "C2/m", "property": "electric field gradients and quadrupole couplings", "method": {"name": "r²SCAN+U (U = 1 eV on Pu)", "program": "dft", "known_error": "In our tests on 74 crystals, none a known magnet or with a U, 83 quadrupole couplings lay typically 10% from the measured ones, but small ones can be far off, and in four salts with nearly degenerate d orbitals Fe's Mössbauer splittings were mostly 1.6 to 3 times too large."}, "notes": ["The gradients are for atoms at rest. Vzz is the tensor's principal value of largest size. A coupling is the size of eQVzz/h, for the isotope's tabulated quadrupole moment Q (Stone, IAEA, INDC(NDS)-0833, 2021). A site's number counts its element's sites in the structure's order.", "Spin–orbit coupling is left out, which can move the gradients at and beside Pu. In our tests it moved some heavy elements' by next to nothing, and Bi's in Bi₂Se₃ by over half.", "The gradients are those of the magnetic state, whose order, uneven filling of the orbitals or slight distortion can give a site a gradient or an asymmetry that the structure's symmetry forbids. Where it makes a site's atoms differ, the largest is given. An NQR line leaves out the hyperfine field of that order, which would split it.", "The remaining notes are on the crystal's structure and ground state.", "With spin–orbit coupling a gap in r²SCAN+U is usually too narrow, so it needn't be nearer the real one than the gap without.", "r²SCAN+U can choose the wrong magnetic order, or give one to a crystal that really has none.", "With a U, an order of the f orbitals can distort a crystal far more than it really does."], "caution": "Some of these results are doubtful; see the notes after them.", "structure": {"cell": {"a": 12.48, "b": 7.875, "c": 8.006, "beta": 123.41}, "sites": [["Cs", "4i", 0.3741, 0, 0.6138], ["La", "2a", 0, 0, 0], ["Pu", "2c", 0, 0, 0.5], ["Pu", "4e", 0.25, 0.25, 0], ["O", "4i", 0.0758, 0, 0.3409], ["O", "4i", 0.2221, 0, 0.0863], ["O", "8j", 0.103, 0.2955, 0.9886], ["O", "8j", 0.127, 0.1816, 0.6766]], "relaxed_in": "r²SCAN+U (U = 1 eV on Pu)", "starting_structure": "a calculated one from the Alexandria database"}, "values": {"sites": {"Cs": {"Vzz_1e21_V_per_m2": -6.25, "asymmetry": 0.13, "isotope": "133Cs", "quadrupole_coupling_size_MHz": 0.518, "highest_NQR_line_MHz": 0.111}, "La": {"Vzz_1e21_V_per_m2": 16.0, "asymmetry": 0.58, "Vzz_axis": "along b", "isotope": "139La", "quadrupole_coupling_size_MHz": 79.7, "highest_NQR_line_MHz": 16.5}, "Pu1": {"Vzz_1e21_V_per_m2": null}, "Pu2": {"Vzz_1e21_V_per_m2": null}, "O1": {"Vzz_1e21_V_per_m2": 5.46, "asymmetry": 0.06, "isotope": "17O", "quadrupole_coupling_size_MHz": 3.38, "highest_NQR_line_MHz": 1.01}, "O2": {"Vzz_1e21_V_per_m2": -3.62, "asymmetry": 0.56, "isotope": "17O", "quadrupole_coupling_size_MHz": 2.24, "highest_NQR_line_MHz": 0.637}, "O3": {"Vzz_1e21_V_per_m2": 4.36, "asymmetry": 0.16, "isotope": "17O", "quadrupole_coupling_size_MHz": 2.7, "highest_NQR_line_MHz": 0.806}, "O4": {"Vzz_1e21_V_per_m2": 5.41, "asymmetry": 0.6, "isotope": "17O", "quadrupole_coupling_size_MHz": 3.35, "highest_NQR_line_MHz": 0.948}}}, "ground_state": {"method": "r²SCAN+U", "program": "dft", "energy_above_hull_meV_per_atom": 24, "magnetic_order": "antiferromagnetic"}, "notes_on_the_results": {"notes": ["In 10²¹ V/m², Vzz comes out as +26.3 (asymmetry 0.11) at Pu1 and +104 (asymmetry 0.13) at Pu2. That isn't given as a value, since the f shell may be partly filled, and this calculation can't be relied on for which of its orbitals are filled.", "The remaining notes are on the crystal's structure and ground state.", "The crystal's relaxation began in space group R-3m with 18 atoms in the primitive cell, and didn't keep that symmetry.", "The ground state's moments on plutonium are the spins alone, without the orbital moments that spin–orbit coupling brings. The real moments on plutonium, and their order, may be quite different, or they may vanish.", "The electrons with a U may settle in several states, and this is the lowest that a search found in this cell.", "The ground state's band edges weren't searched for again with spin–orbit coupling, so its gap with that may be too wide."]}, "run_times": {"this_property": ["r²SCAN+U single point with electric field gradients (36 atoms, 64 k-points, spin-polarised): 79 s on 16 vCPUs (Intel Xeon)."]}}